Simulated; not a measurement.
{"formula": "K3NaMgCl6", "space_group": "R-3c", "property": "band gap", "method": {"name": "HSE06, without phonons or spin–orbit coupling, but for the values that name the coupling", "program": "dft"}, "notes": ["Coordinates of k are in the reciprocal axes of the conventional cell."], "values": {"band_gap_eV": 6.63, "gap_type": "indirect", "valence_top_at": "zone-boundary point k = (0.5, 0.5, 0)", "conduction_bottom_at": "Γ", "least_direct_gap_eV": 6.7, "least_direct_gap_at": "Γ", "band_gap_with_spin_orbit_eV": 6.62}, "structure": {"cell": {"a": 11.903, "c": 13.74}, "sites": [["K", "18e", 0.3768, 0, 0.25], ["Na", "6a", 0, 0, 0.25], ["Mg", "6b", 0, 0, 0], ["Cl", "36f", 0.0271, 0.1813, 0.3912]], "relaxed_in": "r²SCAN+rVV10", "starting_structure": "a guess, made by putting other elements into another crystal's structure, and relaxing or resizing it with learned potentials"}, "ground_state": {"method": "r²SCAN+rVV10", "program": "dft", "energy_above_hull_meV_per_atom": 0, "band_gap_eV": 5.89, "magnetic_order": "none"}, "notes_on_the_results": {"notes": ["The gap with spin–orbit coupling is HSE06's, less the 0.01 eV that the coupling takes from the gap in r²SCAN on this structure."], "on_the_method": {"known_error": "In our tests on 19 halides to which it gave over 6 eV, HSE06 was 2 eV narrower than the measured gap on average."}}, "run_times": {"this_property": ["HSE06 single point with band energies (22 atoms, 3×3×3 k-mesh, bands at 3 k-points): 42 s on 16 vCPUs (AMD EPYC).", "r²SCAN single point (22 atoms, 3×3×3 k-mesh): 12 s on 4 vCPUs (AMD EPYC).", "r²SCAN single point (22 atoms, 108 k-points): 10 s on 16 vCPUs (AMD EPYC).", "r²SCAN single point with band energies (22 atoms, 3×3×3 k-mesh, bands at 27 k-points): 9 s on 16 vCPUs (AMD EPYC).", "r²SCAN single point with band energies (22 atoms, 3×3×3 k-mesh, bands at 9 k-points): 14 s on 4 vCPUs (AMD EPYC).", "r²SCAN+SOC single point with band energies (22 atoms, 3×3×3 k-mesh, with a search for the band edges over many further k-points): 18 s on 16 vCPUs (AMD EPYC).", "Together these used 23 vCPU-minutes.", "Of these, the runs added for a study of the band edges with spin–orbit coupling (methods run: r²SCAN, r²SCAN+SOC) used 12 vCPU-minutes.", "A calculation may also rest on runs that weren't added for it."]}}